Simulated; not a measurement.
{"formula": "Cu2Ga2Te3S", "space_group": "C2", "property": "point defect", "of": {"defect": "Si on Ga's site"}, "method": {"name": "r²SCAN+rVV10 supercell at one k-point, searched from several starting structures in PBEsol, corrected for its size, and set against HSE06's band edges", "program": "VASP 6.6.1, with our DFT code for the band edges and the permittivity, and pydefect 0.10.1 for the correction", "known_error": "Twenty donors' levels were 0.15 eV from measured ones on average, but the seven deeper than 0.1 eV were 0.4 off and the worst 1.4; formation energies were 0.5 eV off for Schottky and Frenkel pairs, nearly all in halides, and a like calculation of neutral oxygen vacancies was 0.8 eV off."}, "notes": ["Charges from +1 to −1 were calculated, in a supercell of 48 atoms whose images lie 10.9 Å apart. There, at one mean-value k-point, away from Γ, VASP relaxed eleven defect structures with PBEsol, and then, with r²SCAN+rVV10, the best at each charge that the defect held. A relaxation stops, often at its first step in the second functional, once it is predicted to gain under 4 meV more in the first or 8 meV in the second, and that gain is counted. One that runs out of steps may have up to 50 meV left. The size correction (after Kumagai and Oba) uses a static permittivity of 12.4 to 13.4 by axis.", "The remaining notes are on the crystal's structure and ground state.", "r²SCAN+rVV10 puts Cu's and Ag's filled d levels too high, so such a compound's gap is typically 0.6 to 1.1 eV too narrow, and can close."], "caution": "Some of these results are doubtful; see the notes after them.", "values": {"host_band_gap_eV": 1.48, "stable_charges": [1, 0, -1], "transition_levels": [{"charges": "+1/0", "above_valence_band_eV": 1.26, "below_conduction_band_eV": 0.22}, {"charges": "0/-1", "above_valence_band_eV": 1.29, "below_conduction_band_eV": 0.19}], "formation_energy_with_fermi_level_at_valence_band_top_eV": {"+1": 0.24, "0": 1.5, "-1": 2.79}, "formation_energy_with_fermi_level_in_mid_gap_eV": 0.98, "growth_for_these_energies": {"favours_the_defect": "most", "chemical_potentials_from_elements_at_0_K_eV": {"Si": -0.26, "Ga": -0.8}, "in_equilibrium_with": ["the phases into which the crystal would decompose, in its place", "solid CuGaS₂ from the Materials Project", "solid Cu₄Si from our own calculations", "solid SiS₂ from the Materials Project", "solid Cu₅Si₂S₇ (structure by analogy)"]}, "unpaired_electrons": {"+1": 0, "0": 1, "-1": 0}, "capture_of_a_carrier": {"charge_before": 0, "captures": "hole", "zero_phonon_line_eV": 1.26, "relaxation_energy_eV": 0.33, "mean_phonon_energy_meV": 22, "huang_rhys_factor": 15.2, "classical_barrier_to_nonradiative_capture_eV": 0.65, "emission_peak_if_radiative_eV": 0.93, "emission_width_at_300_K_eV": 0.32}}, "structure": {"cell": {"a": 12.885, "b": 5.837, "c": 5.816, "beta": 116.17}, "sites": [["Cu", "4c", 0.113, 0, 0.8357], ["Ga", "4c", 0.1194, 0.4545, 0.3866], ["Te", "2a", 0, 0.7312, 0], ["Te", "4c", 0.2495, 0.7221, 0.7656], ["S", "2b", 0, 0.2252, 0.5]], "relaxed_in": "r²SCAN+rVV10", "starting_structure": "a calculated one, made by putting other elements into a structure from the Materials Project or the Crystallography Open Database and relaxing it with the learned potential PET-OMat"}, "ground_state": {"method": "r²SCAN+rVV10", "program": "our DFT code", "energy_above_hull_meV_per_atom": 29, "magnetic_order": "none"}, "notes_on_the_results": {"notes": ["Aligned by the mean electrostatic potential, HSE06's valence-band top lies 0.46 eV below r²SCAN+rVV10's, and its conduction-band bottom 0.20 eV above r²SCAN+rVV10's, whose gap is 0.81 eV with the supercell's settings. These values leave out spin–orbit coupling, which narrows the ground state's gap by 0.09 eV. Unless it is said below, a deep level stays put while those edges move, so its depth changes by that edge's shift.", "At a charge of +1, it has 1 S at 2.20 Å and 3 Te at 2.56 Å, where Ga had 1 S at 2.34 Å and 3 Te at 2.61 to 2.64 Å. At a charge of 0, with one unpaired electron and 65% of the atoms' spin on one Si, one S and two Te, it has 1 S at 2.36 Å and 3 Te at 2.63 to 2.66 Å, where Ga had 1 S at 2.34 Å and 3 Te at 2.61 to 2.64 Å. At a charge of −1, it has 1 S at 2.43 Å and 3 Te at 2.74 to 2.84 Å, where Ga had 1 S at 2.34 Å and 3 Te at 2.61 to 2.64 Å, and lies 0.5 Å off the site.", "These energies put the crystal 29 meV per atom above its competing phases of other formulas, which is within the functional's error, so it is taken as level with them, which narrows the chemical potentials' range or fixes them.", "At a charge of 0 the defect can capture a hole from the valence-band top, which frees 1.26 eV. The atoms then move, by 4.1 amu^½ Å in mass-weighted distance, and give 0.33 eV to phonons, so the emission peaks at 0.93 eV. Of that relaxation, 0.02 eV is the correction for the cell's size, mostly for the ions' polarisation beyond it. The motion and its forces are only those within the cell. By the forces that set off that motion, the phonons' mean energy is 22 meV, and so the Huang–Rhys factor is 15. That makes the band 0.20 eV wide at half its height in the cold, and 0.32 eV at 300 K. The two states' parabolas cross 0.65 eV up, which is the classical barrier to capture without light. Any error in HSE06's gap passes into these energies. Stiff modes rule the phonons' mean energy, so the Huang–Rhys factor is a lower bound. In our tests in GaN, this method's emission peaks were 0.15 to 0.9 eV too low.", "The level (0/−1) lies inside r²SCAN's own conduction band, and would leave the gap if it moved with that edge to HSE06's. The charge 0 is stable by only 0.01 eV, which is within this method's error, so it may not be stable at all. Only the nearest neighbours are listed, so longer bonds may be left out."]}, "run_times": {"this_property": ["Our DFT code, r²SCAN single point, 2 runs (8 atoms): 10 s (48 k-points) and 20 s (200 k-points) on 4 vCPUs (AMD EPYC).", "Our DFT code, r²SCAN single point with band energies, 2 runs (8 atoms): 8 s (5×5×5 k-mesh, bands at 4 k-points) and 17 s (135 k-points, bands at 179 k-points) on 16 vCPUs.", "Our DFT code, r²SCAN single point with band energies (8 atoms, 135 k-points, bands at 5 k-points): 18 s on 4 vCPUs (AMD EPYC).", "Our DFT code, HSE06 single point with band energies (8 atoms, 75 k-points, bands at 2 k-points): 91 s on 16 vCPUs (AMD EPYC).", "Our DFT code, r²SCAN DFPT Γ-point phonons, permittivity and Born charges with their ground state (8 atoms, 135 k-points, 320-point k-mesh for the density and further k-points of its own for the field's response): 5.6 min on 4 vCPUs (AMD EPYC 9R45).", "pydefect, finite-size charge corrections, 13 runs: 2 to 3 s each on 4 vCPUs, summing to 27 s.", "Its runs, timed or not, include those on the perfect crystal, and any on an element, but not those behind its hull of competing phases."]}}